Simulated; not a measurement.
{"formula": "CdIn2Se4", "space_group": "I-42m", "property": "orbital make-up of the electronic states", "method": {"name": "r²SCAN+rVV10, with Löwdin's projections of the states", "program": "our DFT code", "known_error": "In our tests on 61 crystals, our DFT code and VASP agreed within 0.05 eV on a centre and 1 point on a share nine times in ten, but another choice of orbitals often changes a share by 10 to 60% of itself, and typically moves a centre by 0.1 eV, or by 0.3 for an early metal's d and 0.7 for a metal's p."}, "notes": ["Our DFT code projects the states on free atoms' orbitals, made orthogonal by Löwdin's method, and our own script averages over energy, so counts and shares are approximate.", "A shell's centre is the mean energy of the middle 80% of its filled states, over all its element's atoms, and its marks are the means around their 10% and 90% points. Its count includes its share of the bonds, so a formally empty shell has one too.", "In our tests against measurement (in arXiv:1505.05245 and arXiv:2007.11150), r²SCAN put the d states of Zn and Cd 1.6 to 3.2 eV too high.", "Energies are from the valence-band top, and states are counted down to −17 eV. A shell may have gaps between its marks, so its centre is a mean and needn't be a level. Weight in a distant band can pull a mark far out, and the centre too.", "The shares of the highest filled and the lowest empty state are means over any states that are degenerate with them. Those within 0.3 eV can differ, since a flatter band nearby can outweigh that state.", "The rest of the states lies in shells that aren't named, such as most elements' outer s, or in no orbital, as between the atoms. Most metals' empty p shells aren't projected on, so their neighbours' counts and shares take in part of that weight.", "These states are calculated without spin–orbit coupling, which would split In 5p and Se 4p.", "The remaining notes are on the crystal's structure and ground state.", "The gap in r²SCAN+rVV10 is typically 20 to 30% too narrow, by our tests."], "values": {"filled_shells": {"Cd 4d": {"electrons_per_atom": 10.0, "centre_eV": -7.89, "lower_mark_eV": -8.0, "upper_mark_eV": -7.8}, "In 5s": {"electrons_per_atom": 1.0, "centre_eV": -5.84, "lower_mark_eV": -12.5, "upper_mark_eV": -3.8}, "In 5p": {"electrons_per_atom": 1.6, "centre_eV": null, "lower_mark_eV": null, "upper_mark_eV": -1.5}, "Se 4p": {"electrons_per_atom": 4.7, "centre_eV": -2.09, "lower_mark_eV": -4.7, "upper_mark_eV": -0.6}}, "shares_within_0.3_eV_of_the_valence_band_top_percent": {"Se 4p": 93, "In 5p": 2, "Cd 4d": 1, "the rest": 3}, "shares_within_0.3_eV_of_the_conduction_band_bottom_percent": {"In 5s": 37, "Se 4p": 35, "In 5p": 2, "the rest": 26}, "shares_of_the_highest_filled_state_percent": {"Se 4p": 95, "Cd 4d": 2, "In 5p": 1, "the rest": 3}, "shares_of_the_lowest_empty_state_percent": {"In 5s": 40, "Se 4p": 30, "the rest": 30}}, "structure": {"cell": {"a": 5.789, "c": 11.852}, "sites": [["Cd", "2a", 0, 0, 0], ["In", "4d", 0, 0.5, 0.25], ["Se", "8i", 0.2226, 0.2226, 0.3845]], "relaxed_in": "r²SCAN+rVV10", "starting_structure": "a calculated one from the Materials Project"}, "ground_state": {"method": "r²SCAN+rVV10", "program": "our DFT code", "energy_above_hull_meV_per_atom": 0, "magnetic_order": "none"}, "notes_on_the_results": {"notes": ["Part of In 5p lies far down, among the s bands, which pull its lower mark down to −12.4 eV, and can pull its centre too, which comes out at −5.00 eV, so neither is given as a value."]}, "run_times": {"this_property": ["Our DFT code, r²SCAN+rVV10 single point with density of states (7 atoms, 5×5×5 k-mesh, 11×11×11 k-mesh for the density of states): 18 s on 16 vCPUs (AMD EPYC)."]}}